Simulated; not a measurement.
{"formula": "ReOs3", "space_group": "P6_3/mmc", "property": "Bader charges", "method": {"name": "r²SCAN, with Bader's analysis of the density", "program": "our DFT code", "known_error": "In our tests on over 100 crystals, our DFT code's and VASP's mean charges of an element differed by 0.01 e in the median, and by about 0.3 e at most, in perchlorates, where our DFT code's match a calculation with all the electrons."}, "notes": ["A Bader charge is not an oxidation state: in a salt it's usually smaller, and in an alloy it also counts how the atoms share the space.", "Our own script averages the atoms' charges, and gives any maximum of the density on a bond between two like atoms of a non-metal or metalloid to those atoms.", "Electrons between the atoms, as in an electride, count as an atom's unless the density has a maximum there.", "The values leave out spin–orbit coupling."], "structure": {"cell": {"a": 5.493, "c": 4.333}, "sites": [["Re", "2c", "1/3", "2/3", 0.25], ["Os", "6h", 0.8327, 0.6654, 0.25]], "relaxed_in": "r²SCAN", "starting_structure": "a calculated one from the Materials Project"}, "values": {"mean_charges_e": {"Re": 0.51, "Os": -0.17}, "mean_basin_volumes_Å3": {"Re": 13.2, "Os": 14.5}}, "ground_state": {"method": "r²SCAN", "program": "our DFT code", "energy_above_hull_meV_per_atom": 0, "magnetic_order": "none"}, "run_times": {"this_property": ["Our DFT code, r²SCAN single point with Bader charges (8 atoms, 972 k-points): 42 s on 4 vCPUs (Intel Xeon)."]}}